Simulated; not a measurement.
{"formula": "Lu2SiO5", "space_group": "P2_1/c", "property": "electronic permittivity and Born charges", "method": {"name": "HSE06 perturbation theory, with the ions held, on the structure from r²SCAN", "program": "dft", "known_error": "In our tests of HSE06 on 19 crystals without moments, the electronic permittivity was typically 2% from the measured one, and at worst 35% too low."}, "notes": ["Those differ slightly, which adds to the error of any difference between the runs, and can by itself fail a check.", "The indices and the reflectance, at normal incidence, hold well below the gap and above the vibrations, and the polarisability is by Clausius and Mossotti's relation. A single permittivity is a mean over directions, and the single index and the reflectance follow from the mean electronic permittivity. The principal indices are listed lowest first, and the birefringence is their spread.", "Tensors have x along a and y in the plane of a and b, and a Born tensor is that of the atom at its site's listed position, with a row for each direction of the field. An element's sites are numbered in the structure's order.", "The structure's stability wasn't tested in HSE06.", "The remaining notes are on the crystal's structure and ground state.", "A real form can lie above another if it is made at high pressure or temperature. DFT can also misrank two forms, as r²SCAN puts rutile above anatase, and hcp Co above bcc.", "The gap in r²SCAN is typically 20 to 30% too narrow, by our tests."], "caution": "Some of these results are doubtful; see the notes after them.", "values": {"electronic_permittivity": 3.34, "refractive_index": 1.83, "principal_refractive_indices": [1.814, 1.836, 1.837], "birefringence": 0.023, "reflectance_below_the_gap": 0.086, "electronic_polarisability_Å3_per_formula_unit": 10.2, "electronic_permittivity_tensor": [[3.3, 0, 0.03], [0, 3.37, 0], [0.03, 0, 3.36]], "born_charges_e": [{"site": "Lu1", "mean": 3.56, "tensor": [[3.17, 0.01, 0.15], [0.15, 3.65, 0.21], [0.06, 0.26, 3.87]]}, {"site": "Lu2", "mean": 3.77, "tensor": [[3.96, -0.1, -0.19], [-0.03, 3.59, 0.08], [-0.13, 0.08, 3.76]]}, {"site": "Si", "mean": 3.26, "tensor": [[3.24, 0.35, 0.22], [0.16, 3.6, 0.02], [0.28, 0.05, 2.95]]}, {"site": "O1", "mean": -2.36, "tensor": [[-2.35, -0.25, -0.19], [-0.34, -2.3, 0.07], [-0.1, 0.09, -2.42]]}, {"site": "O2", "mean": -2.04, "tensor": [[-2.34, 0.27, -0.14], [0.37, -1.9, 0.01], [-0.07, -0.02, -1.88]]}, {"site": "O3", "mean": -2.07, "tensor": [[-1.88, -0.06, 0.16], [-0.08, -1.91, 0.31], [0.1, 0.43, -2.41]]}, {"site": "O4", "mean": -2.05, "tensor": [[-1.4, 0, 0.02], [-0.03, -2.15, -0.22], [-0.03, -0.31, -2.6]]}, {"site": "O5", "mean": -2.08, "tensor": [[-2.4, 0.5, -0.03], [0.5, -2.58, -0.02], [-0.11, 0.02, -1.27]]}]}, "measured": ["Measured on Lu2SiO5 (C2/c): refractive index 1.82.", "Measured on Lu2SiO5 (C2/c): refractive index 1.82 (298 K, Ce-activated)."], "structure": {"cell": {"a": 9.044, "b": 6.636, "c": 6.609, "beta": 101.55}, "sites": [["Lu", "4e", 0.0328, 0.1187, 0.2296], ["Lu", "4e", 0.3557, 0.141, 0.0082], ["Si", "4e", 0.2978, 0.5966, 0.0002], ["O", "4e", 0.1081, 0.1216, 0.925], ["O", "4e", 0.1152, 0.6455, 0.9769], ["O", "4e", 0.2884, 0.0599, 0.3023], ["O", "4e", 0.3565, 0.0632, 0.6842], ["O", "4e", 0.3993, 0.704, 0.5031]], "relaxed_in": "r²SCAN", "starting_structure": "a measured one from the Crystallography Open Database"}, "ground_state": {"method": "r²SCAN", "program": "dft", "energy_above_hull_meV_per_atom": 19, "magnetic_order": "none"}, "notes_on_the_results": {"notes": ["The field's k-mesh was a little too coarse. So HSE06's response is corrected by two thirds of the change that r²SCAN shows from that mesh to a converged one, since HSE06's electronic permittivity changed by about that share in our tests. Uncorrected, the mean electronic permittivity is 3.33.", "The remaining notes are on the crystal's structure and ground state.", "The crystal lies 19 meV per atom above another structure of this formula, a measured one (COD 2300211) in space group C2/c."]}, "run_times": {"this_property": ["HSE06 single point (32 atoms, 8 k-points): 24 s on 16 vCPUs (AMD EPYC).", "HSE06 DFPT permittivity and Born charges with their ground state (32 atoms, 8 k-points): 12 min on 16 vCPUs (AMD EPYC).", "r²SCAN DFPT permittivity and Born charges with their ground state (32 atoms, 8 k-points): 2.0 min on 16 vCPUs (AMD EPYC).", "r²SCAN DFPT permittivity and Born charges with their ground state (32 atoms, 24 k-points, further k-points of its own for the field's response): 34 s on 16 vCPUs (AMD EPYC).", "Together these used 3.9 vCPU-hours."]}}